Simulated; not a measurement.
{"formula": "LiTi2O4", "space_group": "Fd-3m", "property": "relaxed structure and ground state", "method": {"name": "optB86b-vdW", "program": "VASP 6.6.1", "in_general": "The crystal is relaxed with density functional theory in VASP, a plane-wave PAW code, using optB86b-vdW, a nonlocal van der Waals functional, with spin. DFT starts from a learned potential's guess (PET-MAD or PET-OMat) where that lies near the starting structure, and from the starting structure too where the guess goes far. A few collinear magnetic orders are tried wherever a moment survives, and the relaxation keeps the starting symmetry unless such an order lowers it. All this is at 0 K, for perfectly ordered crystals, without zero-point energy, spin–orbit coupling or a Hubbard U. VASP gives the energies, forces and stresses, and our own optimiser moves the atoms and the cell, with the stress corrected for the finite cutoff."}, "structure": {"origin_choice": 2, "cell": {"a": 8.386}, "sites": [["Li", "8a", 0.125, 0.125, 0.125], ["Ti", "16d", 0.5, 0.5, 0.5], ["O", "32e", 0.262, 0.262, 0.262]], "relaxed_in": "optB86b-vdW", "starting_structure": "a measured one from the Crystallography Open Database", "before_relaxation": {"space_group": "Fd-3m", "origin_choice": 2, "cell": {"a": 8.391}, "sites": [["Li", "8a", 0.125, 0.125, 0.125], ["Ti", "16d", 0.5, 0.5, 0.5], ["O", "32e", 0.265, 0.265, 0.265]]}}, "values": {"volume_Å3_per_atom": 10.53, "density_g_per_cm3": 3.75, "formation_energy_eV_per_atom": -3.041, "band_gap_eV": 0.0, "magnetic_order": "none"}, "measured": ["Measured at an unlisted temperature: a = 8.391 Å (Deschanvres et al., Materials Research Bulletin, 1971; COD 1001100). The relaxed volume is 0.2% smaller. In the measured cell, the relaxed fractional coordinates put every atom within 0.05 Å of its measured place."], "notes_on_the_results": {"notes": ["Relaxed LiTi₂O₄: space group Fd-3m, 14 atoms in the primitive cell, 10.53 Å³ per atom, 3.75 g/cm³", "Neighbours: Li has 4 O at 1.99 Å [LiO₄ tetrahedron]. Ti has 6 O at 2.00 Å [TiO₆ octahedron, angles 84 to 96°]. O has 1 Li at 1.99 Å and 3 Ti at 2.00 Å. The shortest Ti–Ti distance is 2.96 Å, Li–Ti 3.48 Å and Li–Li 3.63 Å.", "Formation energy: −3.041 eV per atom, from bcc Li (space group Im-3m), ω-Ti (space group P6/mmm; optB86b-vdW puts this form 11 meV per atom lower than hcp Ti) and O₂ molecules.", "Magnetism: no moments. No lower state came from starting with parallel or opposed spins.", "Band gap (optB86b-vdW): none, so it is a metal. The density of states at the Fermi level, averaged over about 0.1 eV, is 0.44 per eV per atom."]}, "run_times": {"this_calculation": ["VASP, optB86b-vdW single point, 6 runs (14 atoms): from 36 s (128 k-points, light settings) to 2.3 min (5×5×5 k-mesh, spin-polarised, light settings) on 16 vCPUs, summing to 9.1 min.", "VASP, optB86b-vdW single point, 2 runs (28 atoms, 64 k-points, spin-polarised, light settings): 1.9 to 2.7 min each on 32 vCPUs (AMD EPYC).", "The learned potential PET-OMat, finite-difference Hessian to precondition DFT's relaxation (14 atoms): 9 s on 4 vCPUs (AMD EPYC).", "VASP, optB86b-vdW relaxation (14 atoms, 5×5×5 k-mesh, 3 steps): 95 s on 16 vCPUs (AMD EPYC).", "VASP, optB86b-vdW single point with band energies (14 atoms, 7×7×7 k-mesh, bands at 47 k-points): 2.5 min on 16 vCPUs (AMD EPYC).", "Together these used 6.0 vCPU-hours."]}}